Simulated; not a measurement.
{"formula": "Y2MnCo2", "space_group": "Immm", "property": "magnetocrystalline anisotropy and orbital moments", "method": {"name": "r²SCAN with spin–orbit coupling, in the projected form, by second variation, summed by tetrahedra", "program": "dft", "known_error": "On 20 ferromagnetic metals in our tests, given their measured structures and orders, it had the measured easy direction for 16 and the anisotropy constant within a factor of two for 10, but another order can reverse its sign. r²SCAN has no unique form for spins that can tilt. On 60 random magnets with small cells, in the DFT code but with smearing, older PAW data and coarser k-meshes, the spin–orbit part in its multicollinear form, which we trust less, differed from the projected form's by a median of 21%, and had the other sign for 6. In the projected form, second variation came within 10% of self-consistent runs for 56 of the 58 of those that had both."}, "notes": ["These values belong to the calculated collinear order, which may well not be the real one, and another order would have others.", "In the calculated order, spins are parallel out to 4.37 Å, and opposed in all of the Co–Mn pairs at 4.43 Å and in none of the Co–Co pairs at 4.64 Å. The real crystal's pattern can be another.", "The anisotropy is for 0 K, and includes the dipolar energy. We haven't tested the orbital moments against measurements.", "The remaining notes are on the crystal's structure and ground state.", "r²SCAN puts the magnetic metals Cr, Fe and Co too low in energy beside many of their compounds, so one that has been made can seem unstable, most of all where that element is among its competing phases.", "r²SCAN can give a metal moments that are too large, or that the real one lacks, and can choose the wrong order."], "values": {"anisotropy_constant_MJ_per_m3": 0.48, "anisotropy_energy_meV_per_magnetic_atom": 0.094, "easy_axis": "c", "hard_axis": "b", "direction_is_clear_of_the_k_point_error": true, "orbital_moments_μB": {"spins along c": {"Y": -0.002, "Mn": 0.011, "Co": 0.068}, "spins along a": {"Y": 0.004, "Mn": 0.005, "Co": 0.059}}}, "structure": {"cell": {"a": 4.026, "b": 5.46, "c": 8.566}, "sites": [["Y", "4i", 0, 0, 0.2945], ["Mn", "2b", 0, 0.5, 0.5], ["Co", "4g", 0, 0.2894, 0]], "relaxed_in": "r²SCAN", "starting_structure": "a calculated one from the Alexandria database"}, "ground_state": {"method": "r²SCAN", "program": "dft", "energy_above_hull_meV_per_atom": 57, "magnetic_order": "antiferromagnetic"}, "notes_on_the_results": {"notes": ["Spin–orbit coupling is added to the collinear state by second variation. In r²SCAN the spin moments within atomic spheres are Mn ±3.65, Co ±1.33 μB. The magnetic atoms are taken to be those of Mn and Co.", "The easiest direction is c. Spins along a cost 0.094 meV per magnetic atom more, and along b, the hardest, 0.195. The barrier between the first two is K = 0.48 MJ/m³, to within about 0.01 from the k-points and how they are summed.", "In meV per magnetic atom, the energy along a less that along c is made of +0.166 from spin–orbit coupling in second variation with smearing, +0.000 from removing the smearing and −0.071 from the dipolar fields between the atoms (without a sample's shape). Half the change in each element's spin–orbit energy is Y +0.005, Mn +0.061, Co +0.097. That splits what two elements cause together equally between them, and would add up to the first part if second order were exact.", "Orbital moments are means over a site's atoms, projected on orthogonalised (Löwdin) atomic orbitals, in second variation, and positive where parallel to the atom's spin.", "The dipolar part is summed over the spin density of the run without spin–orbit coupling. It leaves out each atom's field on itself, taking an atom to be all the points that lie nearest to it. With touching spheres as the atoms, it would be −0.072 meV per magnetic atom, in place of −0.071.", "In its projected form, r²SCAN sees the spin density only along the direction that is being tested, so a tilt of the spins away from that direction has no exchange field.", "The finest k-mesh has 2,520 points. The directions' energies are summed on it by tetrahedra, which have no smearing but converge more slowly with the k-mesh. The density, the spin and orbital moments and the elements' shares have a Gaussian smearing of 0.1 eV. The PAW data and the cutoff, of 561 eV, are the defaults of the DFT code."]}, "run_times": {"this_property": ["r²SCAN single point (10 atoms, 315 k-points, spin-polarised): 19 s on 8 vCPUs (Intel Xeon).", "NumPy and SciPy, dipolar sum over the spin density: 4 s on 8 vCPUs (Intel Xeon).", "r²SCAN single point with force-theorem magnetic anisotropy, continued from the converged state (10 atoms, 315 k-points, 2,520-point k-mesh for the non-self-consistent bands, spin-polarised): 4.7 min on 8 vCPUs (Intel Xeon).", "Together these used 40 vCPU-minutes."]}}